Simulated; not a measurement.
{"formula": "Zn2Ga3Al7", "space_group": "P2/m", "property": "electric field gradients and quadrupole couplings", "method": {"name": "r²SCAN", "program": "dft", "known_error": "In our tests on 74 crystals, 83 quadrupole couplings of various elements lay typically 10% from the measured ones, and within 25% four times in five, though small ones can be far off."}, "notes": ["The gradients are for atoms at rest. Vzz is the tensor's principal value of largest size. A coupling is the size of eQVzz/h, for the isotope's tabulated quadrupole moment Q (Stone, IAEA, INDC(NDS)-0833, 2021). A site's number counts its element's sites in the structure's order."], "caution": "Some of these results are doubtful; see the notes after them.", "structure": {"cell": {"a": 4.998, "b": 2.872, "c": 13.883, "beta": 89.1}, "sites": [["Zn", "2m", 0.3441, 0, 0.6706], ["Ga", "1a", 0, 0, 0], ["Ga", "2n", 0.1412, 0.5, 0.32], ["Al", "1e", 0.5, 0.5, 0], ["Al", "2m", 0.2532, 0, 0.4749], ["Al", "2m", 0.331, 0, 0.1626], ["Al", "2n", 0.1811, 0.5, 0.8345]], "relaxed_in": "r²SCAN", "starting_structure": "a calculated one from the Alexandria database"}, "values": {"sites": {"Zn": {"Vzz_1e21_V_per_m2": -2.37, "asymmetry": 0.09, "isotope": "67Zn", "quadrupole_coupling_size_MHz": 6.98, "highest_NQR_line_MHz": 2.09}, "Ga1": {"Vzz_1e21_V_per_m2": 2.02, "asymmetry": 0.43, "isotope": "69Ga", "quadrupole_coupling_size_MHz": 8.37, "highest_NQR_line_MHz": 4.31}, "Ga2": {"Vzz_1e21_V_per_m2": -5.44, "asymmetry": 0.07, "isotope": "69Ga", "quadrupole_coupling_size_MHz": 22.5, "highest_NQR_line_MHz": 11.3}, "Al1": {"Vzz_1e21_V_per_m2": -1.29, "asymmetry": 0.76, "Vzz_axis": "along c", "isotope": "27Al", "quadrupole_coupling_size_MHz": 4.56, "highest_NQR_line_MHz": 1.26}, "Al2": {"Vzz_1e21_V_per_m2": -1.69, "asymmetry": 0.45, "Vzz_axis": "towards a neighbouring Al", "isotope": "27Al", "quadrupole_coupling_size_MHz": 5.99, "highest_NQR_line_MHz": 1.73}, "Al3": {"Vzz_1e21_V_per_m2": 0.35, "asymmetry": 0.43, "Vzz_axis": "along its bonds to Ga and Zn", "isotope": "27Al", "quadrupole_coupling_size_MHz": 1.23, "highest_NQR_line_MHz": 0.357}, "Al4": {"Vzz_1e21_V_per_m2": 0.47, "asymmetry": 0.39, "Vzz_axis": "at 55° to its shortest bond (to Ga)", "isotope": "27Al", "quadrupole_coupling_size_MHz": 1.65, "highest_NQR_line_MHz": 0.482}}}, "ground_state": {"method": "r²SCAN", "program": "dft", "energy_above_hull_meV_per_atom": 114, "magnetic_order": "none"}, "notes_on_the_results": {"notes": ["At Al1, a coarser mesh of k-points changes the gradient by 7%.", "At Al3, a coarser mesh of k-points changes the gradient by 7%.", "At Al4, a coarser mesh of k-points changes the gradient by 8%.", "By Löwdin's projections, Al1's p orbital along the axis of Vzz holds 0.71 electrons, and the two across it 0.65 each on average; Al2's p orbital along the axis of Vzz holds 0.79 electrons, and the two across it 0.71 each on average; Al4's p orbital along the axis of Vzz holds 0.76 electrons, and the two across it 0.68 each on average. These counts move charge from anions to cations, so they compare only between sites with like neighbours, and to about 0.03 electron. In our tests an imbalance of under 0.2 electron followed the gradient poorly.", "At Zn, Ga1 and Ga2, a coarser mesh of k-points may change the gradient by up to a quarter, or by 0.04 × 10²¹ V/m² where it is small.", "The remaining notes are on the crystal's structure and ground state.", "The crystal's relaxation moved far from the starting structure."]}, "run_times": {"this_property": ["r²SCAN single point with electric field gradients, 2 runs (12 atoms): 11 s (432 k-points) and 17 s (924 k-points) on 16 vCPUs (AMD EPYC).", "r²SCAN single point (12 atoms, 432 k-points): 13 s on 16 vCPUs (AMD EPYC).", "Together these used 11 vCPU-minutes."]}}